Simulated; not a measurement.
{"reaction": "ZnMe(O2CH) → ZnMe + O2CH", "what": "Loss of O2CH from (formato)(methyl)zinc as a radical, in the gas", "ligands": {"Me": "methyl", "O2CH": "formato"}, "about": "Each species is calculated as one uncharged molecule in vacuum, in its lowest form found, whatever its form in a real solid, liquid or vapour. Molecules are chosen to fill series, and some have never been made.", "series": ["Loss of X from ZnMeX as a radical, in the gas"], "method": {"program": "The DFT code, in Gaussian basis sets, with all electrons and scalar relativity (X2C).", "structures": "Shapes, conformers and spins were searched with the learned potential OrbMol-v2. The lowest few of each spin were then relaxed in PBE0-D3(BJ), which also gave the harmonic vibrations. That used x2c-TZVPPall on C and H, and the energies' basis on other atoms.", "energies": "Single points on those structures, each with a search for lower electronic states, in x2c-TZVPPall (quadruple zeta from K on) with added diffuse functions, and with no counterpoise correction. Open shells are unrestricted, and so is a singlet where that lowers it. Each species has the spin that is lowest in ωB97M-V, which is the main method. ωB97M(2) is a double hybrid.", "CCSD(T)": "On restricted Hartree–Fock orbitals, in x2c-TZVPPall, plus MP2's change on going to x2c-QZVPPall with added diffuse functions. Hf to Hg instead have cc-pwCVTZ-PP and cc-pwCVQZ-PP, with core potentials. The valence is correlated, with any shells just under it, and the rest is frozen. It isn't extrapolated to a complete basis. Where CCSD(T)'s reference wasn't Hartree–Fock's lowest determinant, both runs of MP2 kept that reference, by maximum overlap. ", "thermal_terms": "An ideal gas at 1 bar, of rigid rotors with PBE0-D3(BJ)'s unscaled harmonic vibrations. The entropy of modes under about 100 cm⁻¹ is damped by Grimme's formula. Only one conformer counts, so entropies and free energies of floppy molecules are rough. All the methods share these terms, and the spin–orbit shift.", "charges_and_bond_orders": "Intrinsic charges and spin populations come from the DFT code's own form of intrinsic atomic orbitals, and bond orders are Wiberg–Mayer indices in similar orbitals.", "spin_orbit_coupling": "Only degenerate radicals' first-order lowering is counted, from their PBE0 orbitals, or for a free atom from the DFT code's built-in PBE atom."}, "check_against_measurements": "This reaction counts as unchecked, as the check had too few cases like it. On 36 measured main-group bond enthalpies (nearly all to H, halogens or alkyls, and none of them to Ga or In), ωB97M-V is off by a mean of 10 kJ/mol (3.1%), and passes the marks that were set beforehand.", "check_of_the_search": "Of 139 random reactions that were searched again, with 2.5 times the effort and other random starts, 0 of 263 species and 2 of 32 saddles came out over 4 kJ/mol lower. The largest fall in a barrier was 41 kJ/mol (13%). The reaction enthalpies moved by a mean of 0.1 kJ/mol (0.04%). That leaves out 1 whose repeat hadn't ended.", "doubts": ["Some of these results are doubtful; see the notes after them."], "products_less_reactants": {"enthalpy_at_298_K_kJ_per_mol": {"ωB97M-V": 452.0, "PBE0-D3(BJ)": 421.7, "r²SCAN-D4": 407.6, "ωB97M(2)": 454.7, "CCSD(T)": 471.0}, "agreement": "The 5 values agree on its sign. They span 63 kJ/mol, or 14% of ωB97M-V's.", "its_parts_kJ_per_mol": {"ωB97M-V electronic energy": 472.3, "spin–orbit shift": 0.0, "PBE0-D3(BJ) zero-point energy": -21.8, "heating to 298 K": 1.5}, "PBE0-D3(BJ)_entropy_at_298_K_J_per_mol_K": 156, "ωB97M-V_Gibbs_energy_at_1_bar_kJ_per_mol": {"298 K": 405, "500 K": 371, "700 K": 337}, "D3(BJ)_dispersion's_part_of_PBE0's_value_kJ_per_mol": 4.0}, "the_broken_bond_in_PBE0-D3(BJ)": {"ligand": "O2CH", "binds": "by 2 of its 2 possible donor atoms", "distances_Å": {"Zn–O": [2.051, 2.052]}, "sum_of_those_bonds'_orders": 0.34, "ligand's_intrinsic_charge_e": -0.77, "ligand's_Bader_charge_e": -0.71, "electronic_energy_to_part_the_unrelaxed_fragments_kJ_per_mol": 461, "their_relaxation_afterwards_kJ_per_mol": {"the rest": -4, "the ligand": -16}}, "ceilings_on_the_rate": {"method": "A rough ceiling, as no path was searched: the equilibrium constant, times the rate at which the two products would rejoin if every collision of hard spheres 5 Å across did so, and at most kT/h. A barrier to rejoining, a change of spin or the need to line up makes the real rate lower, perhaps by powers of ten. It's the forward rate alone, in the high-pressure limit, so a small molecule at a reactor's pressure can be far slower, and a surface far faster. The rates aren't checked against measurements, and an error of 10 kJ/mol changes one 8-fold at 300 °C. The methods share their entropies, whose error can be tenfold too, and isn't in the spread.", "200 °C": {"log10_of_the_rate_per_s": {"ωB97M-V": -31.6, "PBE0-D3(BJ)": -28.3, "r²SCAN-D4": -26.7, "ωB97M(2)": -31.9, "CCSD(T)": -33.7}, "spread_across_methods_in_powers_of_ten": 7.0, "in_ωB97M-V": {"set_by": "the products' parting", "ΔH_kJ_per_mol": 451, "log10_of_the_prefactor_of_exp(−ΔH/RT)_per_s": 18.2}}, "300 °C": {"log10_of_the_rate_per_s": {"ωB97M-V": -22.9, "PBE0-D3(BJ)": -20.1, "r²SCAN-D4": -18.9, "ωB97M(2)": -23.1, "CCSD(T)": -24.6}, "spread_across_methods_in_powers_of_ten": 5.8, "in_ωB97M-V": {"set_by": "the products' parting", "ΔH_kJ_per_mol": 451, "log10_of_the_prefactor_of_exp(−ΔH/RT)_per_s": 18.2}}, "400 °C": {"log10_of_the_rate_per_s": {"ωB97M-V": -16.7, "PBE0-D3(BJ)": -14.4, "r²SCAN-D4": -13.3, "ωB97M(2)": -17.0, "CCSD(T)": -18.2}, "spread_across_methods_in_powers_of_ten": 4.9, "in_ωB97M-V": {"set_by": "the products' parting", "ΔH_kJ_per_mol": 450, "log10_of_the_prefactor_of_exp(−ΔH/RT)_per_s": 18.2}}}, "species": [{"species": "ZnMe(O2CH)", "name": "(formato)(methyl)zinc", "formula": "C2H4O2Zn", "spin": "singlet", "starts_relaxed": {"by the learned potential": 24, "by DFT, until clearly higher": 1}, "in_PBE0-D3(BJ)": {"bonds_to_the_centre": [{"ligand": "Me", "count": 1, "distances_Å": {"Zn–C": 1.919}, "bond_order": 0.68, "relaxed_force_constant_N_per_m": 235, "ligand's_intrinsic_charge_e": -0.52}, {"ligand": "O2CH", "count": 1, "binds": "by 2 of its 2 possible donor atoms", "distances_Å": {"Zn–O": [2.051, 2.052]}, "sum_of_those_bonds'_orders": 0.34, "ligand's_intrinsic_charge_e": -0.77}], "angles_degrees": {"C–Zn–O": [148], "O–Zn–O": [64]}, "centre's_charge_e": {"intrinsic": 1.29, "Bader": 1.04}, "dipole_moment_D": 0.24, "highest_filled_level_eV": -8.15, "orbital_gap_eV": 7.64, "zero_point_energy_kJ_per_mol": 154.9, "entropy_at_298_K_J_per_mol_K": 345, "strongest_harmonic_infrared_bands_[cm⁻¹,km/mol]": [[844, 51], [1320, 43], [1420, 100], [1626, 373], [3076, 60]], "atoms_Å": "Zn 0.000 0.000 0.000; C 0.435 -0.837 1.671; H 1.510 -0.804 1.849; H 0.118 -1.881 1.665; H -0.072 -0.331 2.494; O 0.636 0.605 -1.855; C -0.530 1.031 -2.050; O -1.417 0.913 -1.168; H -0.777 1.513 -3.004"}}, {"species": "ZnMe", "name": "methylzinc", "formula": "CH3Zn", "spin": "doublet", "⟨S²⟩_in_ωB97M-V": 0.756, "starts_relaxed": {"by the learned potential": 16, "by DFT, until clearly higher": 3}, "in_PBE0-D3(BJ)": {"bonds_to_the_centre": [{"ligand": "Me", "count": 1, "distances_Å": {"Zn–C": 2.005}, "bond_order": 0.64, "relaxed_force_constant_N_per_m": 138, "ligand's_intrinsic_charge_e": -0.57}], "centre's_charge_e": {"intrinsic": 0.57, "Bader": 0.32}, "centre's_intrinsic_spin_population": 0.57, "dipole_moment_D": 0.25, "highest_filled_level_eV": -5.12, "orbital_gap_eV": 2.98, "zero_point_energy_kJ_per_mol": 89.6, "entropy_at_298_K_J_per_mol_K": 254, "strongest_harmonic_infrared_bands_[cm⁻¹,km/mol]": [[452, 9], [1099, 5], [1432, 8], [3048, 14], [3156, 14]], "atoms_Å": "Zn 0.000 0.000 0.000; C -0.576 1.167 -1.526; H -1.552 1.592 -1.293; H -0.636 0.559 -2.429; H 0.159 1.962 -1.656"}}, {"species": "O2CH", "name": "the neutral radical of the formato ligand", "formula": "CHO2", "smiles": "[O]C=O", "spin": "doublet", "⟨S²⟩_in_ωB97M-V": 0.756}], "notes_on_the_results": {"doubts": ["CCSD(T) is unsure for O2CH, whose T1 diagnostic is 0.050.", "The DFT code warned of O2CH in CCSD(T) (other roots, reference not lowest), so that method's value is less sure."]}, "run_times": ["search over shapes, conformers and spins, with the learned potential OrbMol-v2, 3 runs (4 to 9 atoms): 10 to 45 s each on 4 vCPUs (AMD EPYC).", "PBE0-D3(BJ) relaxations and vibrations, in the DFT code, 3 runs (4 to 9 atoms): 45 to 114 s each on 4 vCPUs (AMD EPYC).", "single points in four functionals, with PBE0's charges and bond orders, in the DFT code, 3 runs (4 to 9 atoms): 21 to 94 s each on 4 vCPUs (AMD EPYC).", "CCSD(T) in a triple-zeta basis, and MP2 in a quadruple-zeta one, in the DFT code (9 atoms): 71 s on 8 vCPUs (AMD EPYC).", "CCSD(T) in a triple-zeta basis, and MP2 in a quadruple-zeta one, in the DFT code, 3 runs (4 to 5 atoms): 20 to 47 s each on 4 vCPUs (AMD EPYC, Intel Xeon).", "PBE0-D3(BJ) single points of the two unrelaxed fragments, in the DFT code (5 atoms): 8 s on 4 vCPUs (AMD EPYC)."]}